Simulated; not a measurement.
{"material": "Sc(0001) on TiSi-ended Ti₅Si₃(0001) (Mn₅Si₃ structure)", "family": "metal films on silicides and a germanide", "design": {"metal": "Sc(0001)", "substrate": "Ti5Si3(0001):TiSi"}, "interface": "Sc(0001) on TiSi-ended Ti₅Si₃(0001) (Mn₅Si₃ structure)", "metal_structure": "hcp", "model": "A clean film on a clean face, at 0 K. It is strained to a common cell with at least six of its atoms to a layer, and never to a smaller one or a multiple of that, even where the two lattices match, so it usually meets the face at many different sites. The work of adhesion is the work to part them, or twice the metal's surface energy if that is less. The contact angle follows from it by the Young–Dupré equation.", "method": "r²SCAN+rVV10 with PAW at 450 eV, in the DFT code. The learned potential PET-MAD searched for the face's reconstruction and the film's placing, and DFT relaxed the lowest that it found, with the ceramic's lower half held and the film's outer layers rigid. There is no dipole correction. Each material's crystal and surface energy, and an insulator's band edges, were calculated once beforehand, and aren't among this design's timed runs.", "check_against_measurements": {"summary": "No measurement of wetting was found for these crystals, so the values are unchecked. On insulating oxides and halides, the same method's changes were 0.73 J/m² off, against 0.84 for predicting none.", "properties": {}}, "known_limit": "The work to part is the strained film's, while the metal's surface energy is the unstrained one. The contact angle, the cap on the work of adhesion and any interface energy therefore mix the two, and may be biased where the strain changes the film's area by over 5%, as it does in this cell. The size of that bias wasn't calculated.", "warnings": ["This face's ending names its highest atoms, or an ionic crystal's highest cation, which needn't make up its whole outer plane."], "work_of_adhesion_J_per_m2": 3.0, "work_to_part_J_per_m2": 3.18, "work_to_part_before_sides_relax_J_per_m2": 3.5, "work_to_part_by_PET_MAD_J_per_m2": 3.0, "contact_angle_degrees": 0, "metal_surface_energy_J_per_m2": 1.5, "ceramic_surface_energy_mean_of_both_faces_J_per_m2": 2.35, "first_layer_above_highest_ceramic_atom_angstrom": 2.08, "first_layer_to_nearest_ceramic_atom": {"Sc–Ti": {"least_angstrom": 2.78, "mean_angstrom": 3.02}, "Sc–Si": {"least_angstrom": 2.64, "mean_angstrom": 2.84}}, "in_the_top_angstrom_of_a_cell_of_the_bare_face": "3 Si and 3 Ti", "area_angstrom2": 143.5, "film_principal_strains": [-0.0303, -0.0304], "angle_as_laid_between_film_shortest_in_plane_bond_and_face_shortest_repeat_degrees": 30.0, "k_mesh": [3, 3, 1], "crystals": ["Ti₅Si₃ is indexed in P63/mcm, with a = 7.432 Å, c = 5.100 Å, as DFT relaxed it. It started from the Crystallography Open Database's entry 1541130, which PET-MAD relaxed first."], "structure_relaxed_by_PET_MAD": {"cell_angstrom": [[0.0, 12.872, 0.0], [-11.148, 6.436, 0.0], [0.0, 0.0, 30.2]], "elements": ["Ti", "Ti", "Ti", "Ti", "Ti", "Ti", "Ti", "Ti", "Ti", "Si", "Si", "Si", "Si", "Si", "Si", "Si", "Si", "Si", "Ti", "Ti", "Ti", "Ti", "Ti", "Ti", "Ti", "Ti", "Ti", "Ti", "Ti", "Ti", "Ti", "Ti", "Ti", "Si", "Si", "Si", "Si", "Si", "Si", "Si", "Si", "Si", "Ti", "Ti", "Ti", "Ti", "Ti", "Ti", "Ti", "Ti", "Ti", "Ti", "Ti", "Ti", "Ti", "Ti", "Ti", "Si", "Si", "Si", "Si", "Si", "Si", "Si", "Si", "Si", "Ti", "Ti", "Ti", "Ti", "Ti", "Ti", "Ti", "Ti", "Ti", "Ti", "Ti", "Ti", "Ti", "Ti", "Ti", "Si", "Si", "Si", "Si", "Si", "Si", "Si", "Si", "Si", "Ti", "Ti", "Ti", "Ti", "Ti", "Ti", "Sc", "Sc", "Sc", "Sc", "Sc", "Sc", "Sc", "Sc", "Sc", "Sc", "Sc", "Sc", "Sc", "Sc", "Sc", "Sc", "Sc", "Sc", "Sc", "Sc", "Sc", "Sc", "Sc", "Sc", "Sc", "Sc", "Sc", "Sc", "Sc", "Sc", "Sc", "Sc", "Sc", "Sc", "Sc", "Sc", "Sc", "Sc", "Sc", "Sc", "Sc", "Sc", "Sc", "Sc", "Sc", "Sc", "Sc", "Sc", "Sc", "Sc", "Sc", "Sc", "Sc", "Sc", "Sc", "Sc", "Sc", "Sc", "Sc", "Sc", "Sc", "Sc", "Sc", "Sc"], "positions_angstrom": [[-1.965, 6.374, 14.382], [-9.531, 6.417, 14.202], [-5.559, 12.974, 14.255], [-0.839, 1.404, 14.208], [-8.284, 14.553, 14.262], [-4.66, 7.931, 14.389], [-8.217, 11.517, 14.302], [-4.639, 4.857, 14.397], [-0.957, 11.228, 14.16], [-10.31, 13.038, 14.564], [-6.833, 6.456, 14.615], [-2.914, 12.77, 14.306], [-2.158, 3.76, 14.603], [-9.79, 16.737, 14.299], [-5.857, 10.462, 14.55], [-9.654, 9.041, 14.551], [-5.936, 15.466, 14.166], [-2.29, 8.922, 14.524], [-11.11, 10.804, 13.42], [-7.492, 4.347, 13.303], [-3.685, 10.649, 13.194], [-3.646, 2.123, 13.297], [-11.242, 15.005, 13.199], [-7.402, 8.653, 13.417], [-9.32, 12.905, 11.933], [-5.609, 6.411, 11.971], [-1.808, 12.866, 11.819], [-2.801, 4.791, 11.967], [-10.257, 17.744, 11.813], [-6.468, 11.259, 11.926], [-10.188, 8.107, 11.884], [-6.542, 14.418, 11.837], [-2.809, 8.014, 11.895], [-0.82, 6.406, 11.898], [-8.234, 6.47, 11.879], [-4.465, 12.868, 11.864], [-1.435, 2.549, 11.884], [-8.926, 15.444, 11.871], [-5.199, 8.934, 11.904], [-8.874, 10.383, 11.954], [-5.204, 3.868, 11.96], [-1.482, 10.312, 11.769], [-3.71, 2.161, 10.605], [-0.007, 8.552, 10.579], [-7.446, 8.607, 10.634], [0.023, 4.294, 10.634], [-7.428, 4.304, 10.605], [-3.743, 10.706, 10.578], [-1.859, 6.436, 9.332], [-9.29, 6.436, 9.332], [-5.575, 12.872, 9.332], [-0.929, 1.608, 9.332], [-8.36, 14.48, 9.332], [-4.644, 8.044, 9.332], [-8.36, 11.264, 9.332], [-4.644, 4.828, 9.332], [-0.929, 11.264, 9.332], [-10.346, 12.872, 9.332], [-6.63, 6.436, 9.332], [-2.915, 12.872, 9.332], [-2.259, 3.912, 9.332], [-9.69, 16.784, 9.332], [-5.974, 10.348, 9.332], [-9.69, 8.96, 9.332], [-5.974, 15.396, 9.332], [-2.259, 8.96, 9.332], [-0.0, 4.291, 8.001], [-7.432, 4.291, 8.001], [-3.716, 10.727, 8.001], [-3.715, 2.145, 8.001], [-11.147, 15.017, 8.001], [-7.431, 8.581, 8.001], [-9.306, 12.872, 6.938], [-5.59, 6.436, 6.938], [-1.874, 12.872, 6.938], [-2.779, 4.813, 6.937], [-10.21, 17.685, 6.937], [-6.494, 11.249, 6.937], [-10.21, 8.06, 6.937], [-6.494, 14.496, 6.937], [-2.778, 8.06, 6.937], [-0.793, 6.436, 6.653], [-8.224, 6.436, 6.653], [-4.509, 12.872, 6.653], [-1.461, 2.531, 6.653], [-8.893, 15.404, 6.653], [-5.177, 8.968, 6.653], [-8.893, 10.341, 6.656], [-5.178, 3.904, 6.656], [-1.462, 10.341, 6.656], [-3.717, 2.146, 5.5], [-0.001, 8.582, 5.5], [-7.433, 8.582, 5.5], [-11.147, 10.727, 5.5], [-7.431, 4.291, 5.5], [-3.715, 10.727, 5.5], [-8.665, 13.838, 16.924], [-6.012, 12.3, 16.916], [-3.3, 10.816, 16.278], [-11.299, 15.441, 16.282], [-8.744, 10.648, 16.986], [-5.943, 9.12, 16.877], [-3.029, 7.663, 16.918], [-11.462, 12.308, 16.882], [-8.611, 7.565, 16.687], [-5.695, 6.045, 17.003], [-3.096, 4.541, 16.996], [-11.469, 9.217, 16.684], [-8.381, 17.305, 16.449], [-5.88, 15.595, 16.808], [-3.154, 14.283, 16.444], [-11.447, 18.829, 16.666], [-10.551, 14.022, 19.402], [-7.747, 12.369, 19.499], [-4.914, 10.766, 19.402], [-2.109, 9.259, 19.397], [-10.556, 10.764, 19.477], [-7.736, 9.135, 19.477], [-4.913, 7.582, 19.551], [-2.166, 5.995, 19.551], [-10.529, 7.555, 19.419], [-7.742, 5.948, 19.424], [-4.955, 4.336, 19.538], [-2.167, 2.731, 19.423], [-10.487, 17.218, 19.325], [-7.731, 15.625, 19.413], [-4.94, 14.01, 19.411], [-2.181, 12.421, 19.317], [-8.666, 14.016, 22.108], [-5.879, 12.407, 22.108], [-3.092, 10.798, 22.108], [-11.453, 15.625, 22.108], [-8.666, 10.798, 22.108], [-5.879, 9.189, 22.108], [-3.092, 7.58, 22.108], [-11.453, 12.407, 22.108], [-8.666, 7.58, 22.108], [-5.879, 5.971, 22.108], [-3.092, 4.362, 22.108], [-11.453, 9.189, 22.108], [-8.666, 17.234, 22.108], [-5.879, 15.625, 22.108], [-3.092, 14.016, 22.108], [-11.453, 18.843, 22.108], [-10.524, 14.016, 24.7], [-7.737, 12.407, 24.7], [-4.95, 10.798, 24.7], [-2.164, 9.189, 24.7], [-10.524, 10.798, 24.7], [-7.737, 9.189, 24.7], [-4.95, 7.58, 24.7], [-2.164, 5.971, 24.7], [-10.524, 7.58, 24.7], [-7.737, 5.971, 24.7], [-4.95, 4.362, 24.7], [-2.164, 2.753, 24.7], [-10.524, 17.234, 24.7], [-7.737, 15.625, 24.7], [-4.95, 14.016, 24.7], [-2.164, 12.407, 24.7]]}, "structure_relaxed_by_DFT": {"cell_angstrom": [[0.0, 12.872, 0.0], [-11.148, 6.436, 0.0], [0.0, 0.0, 30.2]], "elements": ["Ti", "Ti", "Ti", "Ti", "Ti", "Ti", "Ti", "Ti", "Ti", "Si", "Si", "Si", "Si", "Si", "Si", "Si", "Si", "Si", "Ti", "Ti", "Ti", "Ti", "Ti", "Ti", "Ti", "Ti", "Ti", "Ti", "Ti", "Ti", "Ti", "Ti", "Ti", "Si", "Si", "Si", "Si", "Si", "Si", "Si", "Si", "Si", "Ti", "Ti", "Ti", "Ti", "Ti", "Ti", "Ti", "Ti", "Ti", "Ti", "Ti", "Ti", "Ti", "Ti", "Ti", "Si", "Si", "Si", "Si", "Si", "Si", "Si", "Si", "Si", "Ti", "Ti", "Ti", "Ti", "Ti", "Ti", "Ti", "Ti", "Ti", "Ti", "Ti", "Ti", "Ti", "Ti", "Ti", "Si", "Si", "Si", "Si", "Si", "Si", "Si", "Si", "Si", "Ti", "Ti", "Ti", "Ti", "Ti", "Ti", "Sc", "Sc", "Sc", "Sc", "Sc", "Sc", "Sc", "Sc", "Sc", "Sc", "Sc", "Sc", "Sc", "Sc", "Sc", "Sc", "Sc", "Sc", "Sc", "Sc", "Sc", "Sc", "Sc", "Sc", "Sc", "Sc", "Sc", "Sc", "Sc", "Sc", "Sc", "Sc", "Sc", "Sc", "Sc", "Sc", "Sc", "Sc", "Sc", "Sc", "Sc", "Sc", "Sc", "Sc", "Sc", "Sc", "Sc", "Sc", "Sc", "Sc", "Sc", "Sc", "Sc", "Sc", "Sc", "Sc", "Sc", "Sc", "Sc", "Sc", "Sc", "Sc", "Sc", "Sc"], "positions_angstrom": [[-1.95, 6.375, 14.338], [-9.542, 6.418, 14.158], [-5.56, 12.959, 14.226], [-0.823, 1.391, 14.157], [-8.289, 14.534, 14.23], [-4.661, 7.942, 14.341], [-8.245, 11.457, 14.234], [-4.65, 4.831, 14.424], [-0.954, 11.218, 14.147], [-10.297, 12.992, 14.526], [-6.819, 6.488, 14.642], [-2.935, 12.77, 14.28], [-2.134, 3.781, 14.637], [-9.767, 16.709, 14.272], [-5.888, 10.45, 14.51], [-9.647, 9.043, 14.51], [-5.94, 15.447, 14.148], [-2.289, 8.917, 14.491], [-11.118, 10.785, 13.361], [-7.479, 4.359, 13.279], [-3.691, 10.647, 13.15], [-3.631, 2.135, 13.271], [-11.233, 14.991, 13.158], [-7.403, 8.638, 13.358], [-9.322, 12.905, 11.916], [-5.608, 6.407, 11.972], [-1.803, 12.851, 11.794], [-2.796, 4.782, 11.969], [-10.264, 17.736, 11.793], [-6.46, 11.254, 11.91], [-10.185, 8.105, 11.869], [-6.534, 14.428, 11.812], [-2.798, 8.028, 11.876], [-0.819, 6.408, 11.883], [-8.234, 6.457, 11.859], [-4.447, 12.873, 11.869], [-1.439, 2.534, 11.856], [-8.924, 15.458, 11.876], [-5.19, 8.934, 11.886], [-8.877, 10.371, 11.928], [-5.206, 3.856, 11.995], [-1.481, 10.305, 11.747], [-3.716, 2.163, 10.601], [0.002, 8.549, 10.57], [-7.438, 8.603, 10.622], [0.021, 4.297, 10.622], [-7.417, 4.299, 10.603], [-3.743, 10.711, 10.568], [-1.859, 6.436, 9.332], [-9.29, 6.436, 9.332], [-5.575, 12.872, 9.332], [-0.929, 1.608, 9.332], [-8.36, 14.48, 9.332], [-4.644, 8.044, 9.332], [-8.36, 11.264, 9.332], [-4.644, 4.828, 9.332], [-0.929, 11.264, 9.332], [-10.346, 12.872, 9.332], [-6.63, 6.436, 9.332], [-2.915, 12.872, 9.332], [-2.259, 3.912, 9.332], [-9.69, 16.784, 9.332], [-5.974, 10.348, 9.332], [-9.69, 8.96, 9.332], [-5.974, 15.396, 9.332], [-2.259, 8.96, 9.332], [-0.0, 4.291, 8.001], [-7.432, 4.291, 8.001], [-3.716, 10.727, 8.001], [-3.715, 2.145, 8.001], [-11.147, 15.017, 8.001], [-7.431, 8.581, 8.001], [-9.306, 12.872, 6.938], [-5.59, 6.436, 6.938], [-1.874, 12.872, 6.938], [-2.779, 4.813, 6.937], [-10.21, 17.685, 6.937], [-6.494, 11.249, 6.937], [-10.21, 8.06, 6.937], [-6.494, 14.496, 6.937], [-2.778, 8.06, 6.937], [-0.793, 6.436, 6.653], [-8.224, 6.436, 6.653], [-4.509, 12.872, 6.653], [-1.461, 2.531, 6.653], [-8.893, 15.404, 6.653], [-5.177, 8.968, 6.653], [-8.893, 10.341, 6.656], [-5.178, 3.904, 6.656], [-1.462, 10.341, 6.656], [-3.717, 2.146, 5.5], [-0.001, 8.582, 5.5], [-7.433, 8.582, 5.5], [-11.147, 10.727, 5.5], [-7.431, 4.291, 5.5], [-3.715, 10.727, 5.5], [-8.664, 13.896, 16.912], [-5.965, 12.328, 16.902], [-3.321, 10.809, 16.233], [-11.292, 15.422, 16.24], [-8.721, 10.695, 16.945], [-5.939, 9.084, 16.836], [-3.032, 7.654, 16.89], [-11.496, 12.3, 16.849], [-8.642, 7.572, 16.676], [-5.702, 6.028, 17.048], [-3.104, 4.533, 17.04], [-11.444, 9.196, 16.67], [-8.383, 17.369, 16.434], [-5.873, 15.612, 16.781], [-3.097, 14.321, 16.421], [-11.451, 18.833, 16.616], [-10.567, 14.024, 19.342], [-7.745, 12.373, 19.464], [-4.907, 10.753, 19.341], [-2.091, 9.294, 19.328], [-10.558, 10.76, 19.409], [-7.739, 9.133, 19.408], [-4.895, 7.586, 19.538], [-2.173, 6.013, 19.538], [-10.546, 7.526, 19.407], [-7.752, 5.957, 19.378], [-4.96, 4.325, 19.552], [-2.153, 2.723, 19.372], [-10.479, 17.219, 19.292], [-7.738, 15.62, 19.363], [-4.942, 14.002, 19.361], [-2.186, 12.43, 19.29], [-8.663, 14.011, 22.047], [-5.876, 12.402, 22.047], [-3.089, 10.793, 22.047], [-11.45, 15.62, 22.047], [-8.663, 10.793, 22.047], [-5.876, 9.184, 22.047], [-3.089, 7.575, 22.047], [-11.45, 12.402, 22.047], [-8.663, 7.575, 22.047], [-5.876, 5.966, 22.047], [-3.089, 4.357, 22.047], [-11.45, 9.184, 22.047], [-8.663, 17.229, 22.047], [-5.876, 15.62, 22.047], [-3.089, 14.011, 22.047], [-11.45, 18.838, 22.047], [-10.521, 14.011, 24.639], [-7.734, 12.402, 24.639], [-4.947, 10.793, 24.639], [-2.16, 9.184, 24.639], [-10.521, 10.793, 24.639], [-7.734, 9.184, 24.639], [-4.947, 7.575, 24.639], [-2.16, 5.966, 24.639], [-10.521, 7.575, 24.639], [-7.734, 5.966, 24.639], [-4.947, 4.357, 24.639], [-2.16, 2.748, 24.639], [-10.521, 17.229, 24.639], [-7.734, 15.62, 24.639], [-4.947, 14.011, 24.639], [-2.16, 12.402, 24.639]]}, "work_of_adhesion_is_capped": "The calculated work to part is larger than the metal's own work of cohesion, so the work of adhesion is the latter. The work to part is the interface's, and a margin of under about 0.1 J/m² doesn't settle which would break first.", "notes_on_the_results": {"warnings": ["The ceramic's highest atom, from which the height is taken, is one Si that stands 0.21 Å higher than the top of the bare face. It needn't have risen alone."]}, "run_times": ["search of a film's placings with PET-MAD (160 atoms): 96 s on 16 vCPUs (AMD EPYC).", "r²SCAN+rVV10 relaxation of a slab (160 atoms): 291 s on 60 vCPUs (AMD EPYC).", "r²SCAN+rVV10 relaxation of a slab, 4 runs (64 to 96 atoms): 33 to 660 s each on 16 vCPUs (AMD EPYC, Intel Xeon)."]}